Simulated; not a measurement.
{"material": "Ti₃Sb on Si(111)", "family": "metallic compounds on silicon and germanium", "design": {"semiconductor": "Si", "face": "(111)", "contact": "Ti3Sb"}, "name": "Ti₃Sb on Si(111)", "semiconductor": "Si", "semiconductor_face": "(111)", "contact": "Ti3Sb", "contact_structure": "relaxed from COD 1531827", "contact_space_group": "Pm-3n", "spin": "none, so any magnetic order is left out", "terminating_element": null, "segregated_element": null, "method": "Periodic cells of alternating semiconductor and contact, each with two interfaces and its own orientation of the contact, which takes the strain. The learned potential PET-MAD chose each cell's endings and arrangement. Our DFT code then relaxed all but the semiconductor's middle in r²SCAN (PAW, 480 eV). A barrier joins r²SCAN's Fermi level to the bulk's HSE06 band edges through the electrostatic potential in that middle, with spin–orbit coupling in the valence edge. It and the interface energy are means of the cell's two interfaces. The interface energy is against the bulk semiconductor and the strained contact, whose strain energy is the learned potential's, at the chemical potentials given, which are in the middle of any range that is left free, and against the pure element for any added atoms. That with no reservoir has each cell at the potentials that favour it least, of those that the two crystals allow. A relaxation has settled once its forces are under 0.12 eV/Å and the next step promises under 0.03 eV, or once they are under 0.35 eV/Å and two steps have gained under 0.03 eV.", "check_against_measurements": {"summary": "This method failed its comparison with measurements on such contacts. Against published barriers of 12 compound contacts on Si and Ge, half of them sputtered nitrides and most with one reading, it was 0.30 eV off (root mean square). The difference between two contacts was 0.36 eV off, which is worse than the 0.26 eV of predicting none, and had the right sign in only 7 of 18 pairs that differ by 0.2 eV or more. Three of the nitrides, including the worst miss, had an amorphous layer at the interface, which the calculation lacks, but it fails without them too. SiGe and interface energies are unchecked. So these values are this method's, and aren't known to be a real contact's.", "properties": {}}, "notes": ["every interface is clean and at 0 K; the search lets the outer 3 to 4 Å of each crystal mix, which for a reactive metal can take up most or all of the contact, as that may be only 11 Å thick", "the search is short and can miss the lowest arrangement, and the barriers have no image lowering or band bending", "the k-mesh is shifted to leave out the zone's centre, so states at a band's very edge aren't sampled; a negative barrier means that the Fermi level lies in the band, and its size is rough", "VASP supplied the band edges' small steps from the k-mesh to the true extrema, and the spin–orbit shift"], "caution": "Some of these results are doubtful; see the notes after them.", "electron_barrier_eV": 0.18, "hole_barrier_eV": 0.94, "hse06_band_gap_eV": 1.12, "interface_energy_J_per_m2": -0.13, "interface_energy_with_no_reservoir_J_per_m2": 0.19, "values_are": "means over the cells", "cells_without_a_result": 0, "barrier_standard_error_eV": 0.1, "barrier_standard_error_is": "from the 0.14 eV by which such a contact's cells usually scatter", "chemical_potentials_against_the_elements_eV": {"Si": 0.0, "Ti": -0.29, "Sb": -0.87}, "cells": [{"contact_face": "(111)", "contact_strains_percent": [4.6, 4.6], "area_angstrom2": 51.3, "formula": "Sb9Si64Ti34", "electron_barrier_eV": 0.14, "hole_barrier_eV": 0.98, "interface_energy_J_per_m2": -0.18, "rough_electron_barriers_at_the_semiconductors_upper_and_lower_faces_from_the_field_in_its_middle_eV": [0.31, -0.03], "depth_of_the_deepest_atom_whose_bonding_differs_from_the_bulks_angstrom": 3.9, "k_mesh": [4, 4, 1], "largest_force_eV_per_angstrom": 0.192, "relaxation_settled": true, "thickest_mixed_layer_angstrom": 2.6, "contact_atoms": 43, "contact_atoms_over_3.6_angstrom_from_the_semiconductors": 25, "structure_from_the_learned_potential": {"lattice_angstrom": [[7.693, 0.0, 0.0], [-3.846, 6.662, 0.0], [3.037, -1.133, 38.785]], "species": ["Ti", "Ti", "Ti", "Sb", "Ti", "Ti", "Ti", "Sb", "Ti", "Ti", "Si", "Ti", "Si", "Si", "Si", "Si", "Si", "Si", "Si", "Ti", "Ti", "Si", "Si", "Si", "Si", "Si", "Si", "Si", "Si", "Si", "Si", "Si", "Si", "Si", "Si", "Si", "Si", "Si", "Si", "Si", "Si", "Si", "Si", "Si", "Si", "Si", "Si", "Si", "Si", "Si", "Si", "Si", "Si", "Si", "Si", "Si", "Si", "Si", "Si", "Si", "Si", "Si", "Si", "Si", "Si", "Si", "Si", "Si", "Si", "Ti", "Si", "Si", "Si", "Si", "Ti", "Si", "Si", "Si", "Ti", "Si", "Ti", "Ti", "Sb", "Ti", "Ti", "Ti", "Sb", "Ti", "Ti", "Ti", "Sb", "Ti", "Ti", "Ti", "Sb", "Ti", "Ti", "Ti", "Sb", "Ti", "Ti", "Ti", "Sb", "Ti", "Ti", "Ti", "Sb"], "cartesian_positions_angstrom": [[0.442, 0.89, -15.836], [1.181, 5.753, -15.846], [4.245, 3.938, -15.81], [3.239, 1.268, -14.946], [1.391, 3.494, -14.385], [-1.614, 5.142, -14.289], [6.098, 1.88, -14.284], [3.246, 5.79, -13.985], [0.412, 6.152, -12.829], [1.234, 1.272, -12.696], [-0.442, 3.537, -12.571], [4.142, 2.956, -12.512], [1.988, 4.246, -11.932], [6.032, 1.085, -11.813], [-2.064, 5.352, -11.718], [3.462, 0.534, -10.732], [0.093, 0.075, -10.666], [5.88, 3.051, -10.539], [1.97, 2.423, -10.46], [0.181, 4.624, -10.111], [3.784, 4.335, -9.957], [3.852, 0.084, -8.376], [0.013, 0.052, -8.312], [1.891, 3.289, -8.251], [-1.925, 3.326, -8.228], [-0.016, 4.513, -7.474], [5.774, 1.098, -7.471], [3.826, 4.489, -7.439], [1.935, 1.076, -7.433], [1.923, 1.11, -5.104], [0.0, 4.442, -5.104], [5.77, 1.11, -5.104], [3.846, 4.442, -5.104], [3.846, 2.221, -4.318], [1.923, 5.552, -4.318], [0.0, 2.221, -4.318], [-1.923, 5.552, -4.318], [3.846, 2.221, -1.963], [1.923, 5.552, -1.963], [0.0, 2.221, -1.963], [-1.923, 5.552, -1.963], [-1.923, 3.331, -1.178], [-3.846, 6.662, -1.178], [1.923, 3.331, -1.178], [0.0, 6.662, -1.178], [-1.923, 3.331, 1.178], [-3.846, 6.662, 1.178], [1.923, 3.331, 1.178], [0.0, 6.662, 1.178], [0.0, 4.442, 1.963], [1.923, 1.11, 1.963], [3.846, 4.442, 1.963], [5.77, 1.11, 1.963], [0.0, 4.442, 4.318], [1.923, 1.11, 4.318], [3.846, 4.442, 4.318], [5.77, 1.11, 4.318], [1.923, 5.552, 5.104], [3.846, 2.221, 5.104], [-1.923, 5.552, 5.104], [0.0, 2.221, 5.104], [1.941, 5.475, 7.449], [3.764, 2.266, 7.434], [0.001, 2.202, 7.464], [-1.939, 5.568, 7.499], [3.922, 0.048, 8.183], [-1.954, 3.304, 8.198], [3.799, 6.656, 8.306], [1.856, 3.306, 8.412], [-1.504, 5.643, 10.15], [0.525, 4.127, 10.362], [4.601, 0.57, 10.394], [5.369, 3.002, 10.487], [7.082, 0.054, 10.619], [2.408, 2.652, 11.135], [-0.25, 2.268, 11.626], [4.0, 4.612, 11.69], [3.138, 0.397, 12.166], [1.507, 5.51, 12.328], [-1.342, 4.724, 12.603], [0.673, 0.272, 12.822], [5.051, 2.009, 12.867], [2.38, 2.462, 13.983], [-0.478, 2.942, 14.289], [4.365, 4.64, 14.332], [-0.386, 6.27, 14.511], [6.285, 0.169, 14.966], [4.492, 2.364, 15.803], [1.363, 0.608, 15.857], [1.381, 4.217, 15.875], [-1.433, 4.586, 16.561], [-0.462, 1.891, 17.23], [4.32, 0.124, 17.234], [3.435, 5.149, 17.243], [2.428, 2.391, 17.941], [0.575, 4.616, 18.71], [-2.434, 6.334, 18.709], [5.281, 2.869, 18.703], [6.274, 0.169, 19.412], [3.408, 4.124, 20.106], [0.437, 2.369, 20.112], [3.43, 0.673, 20.108], [-1.414, 4.606, 20.858], [0.558, 0.203, 21.577], [5.26, 1.846, 21.588], [1.463, 5.094, 21.566], [2.42, 2.389, 22.275]]}, "structure_relaxed_in_r2scan": {"lattice_angstrom": [[7.693, 0.0, 0.0], [-3.846, 6.662, 0.0], [3.046, -1.21, 38.794]], "species": ["Ti", "Ti", "Ti", "Sb", "Ti", "Ti", "Ti", "Sb", "Ti", "Ti", "Si", "Ti", "Si", "Si", "Si", "Si", "Si", "Si", "Si", "Ti", "Ti", "Si", "Si", "Si", "Si", "Si", "Si", "Si", "Si", "Si", "Si", "Si", "Si", "Si", "Si", "Si", "Si", "Si", "Si", "Si", "Si", "Si", "Si", "Si", "Si", "Si", "Si", "Si", "Si", "Si", "Si", "Si", "Si", "Si", "Si", "Si", "Si", "Si", "Si", "Si", "Si", "Si", "Si", "Si", "Si", "Si", "Si", "Si", "Si", "Ti", "Si", "Si", "Si", "Si", "Ti", "Si", "Si", "Si", "Ti", "Si", "Ti", "Ti", "Sb", "Ti", "Ti", "Ti", "Sb", "Ti", "Ti", "Ti", "Sb", "Ti", "Ti", "Ti", "Sb", "Ti", "Ti", "Ti", "Sb", "Ti", "Ti", "Ti", "Sb", "Ti", "Ti", "Ti", "Sb"], "cartesian_positions_angstrom": [[0.348, 0.982, -15.872], [1.097, 5.907, -15.889], [4.166, 4.048, -15.848], [3.141, 1.408, -14.974], [1.305, 3.659, -14.444], [-1.712, 5.32, -14.302], [6.032, 1.968, -14.3], [3.16, 5.882, -14.014], [0.379, 6.237, -12.9], [1.034, 1.502, -12.73], [-0.547, 3.68, -12.661], [4.117, 3.306, -12.74], [1.802, 4.122, -11.975], [5.944, 1.182, -11.816], [-2.069, 5.506, -11.707], [3.888, 0.261, -10.54], [0.148, 0.258, -10.648], [5.705, 3.173, -10.644], [2.51, 2.194, -10.708], [0.155, 4.401, -10.11], [3.654, 4.454, -10.054], [3.892, -0.081, -8.225], [0.011, 0.089, -8.292], [1.966, 3.244, -8.38], [-1.978, 3.345, -8.313], [0.025, 4.348, -7.448], [5.761, 1.126, -7.475], [3.79, 4.509, -7.449], [1.967, 1.064, -7.442], [1.923, 1.11, -5.104], [0.0, 4.442, -5.104], [5.77, 1.11, -5.104], [3.846, 4.442, -5.104], [3.846, 2.221, -4.318], [1.923, 5.552, -4.318], [0.0, 2.221, -4.318], [-1.923, 5.552, -4.318], [3.846, 2.221, -1.963], [1.923, 5.552, -1.963], [0.0, 2.221, -1.963], [-1.923, 5.552, -1.963], [-1.923, 3.331, -1.178], [-3.846, 6.662, -1.178], [1.923, 3.331, -1.178], [0.0, 6.662, -1.178], [-1.923, 3.331, 1.178], [-3.846, 6.662, 1.178], [1.923, 3.331, 1.178], [0.0, 6.662, 1.178], [0.0, 4.442, 1.963], [1.923, 1.11, 1.963], [3.846, 4.442, 1.963], [5.77, 1.11, 1.963], [0.0, 4.442, 4.318], [1.923, 1.11, 4.318], [3.846, 4.442, 4.318], [5.77, 1.11, 4.318], [1.923, 5.552, 5.104], [3.846, 2.221, 5.104], [-1.923, 5.552, 5.104], [0.0, 2.221, 5.104], [1.93, 5.461, 7.459], [3.758, 2.278, 7.427], [0.005, 2.208, 7.474], [-1.924, 5.576, 7.472], [3.92, 0.061, 8.202], [-1.958, 3.314, 8.189], [3.792, 6.65, 8.289], [1.853, 3.298, 8.462], [-1.621, 5.683, 10.153], [0.41, 4.22, 10.451], [4.64, 0.58, 10.396], [5.393, 3.002, 10.489], [7.146, 0.05, 10.616], [2.289, 2.741, 11.196], [-0.293, 2.285, 11.684], [4.01, 4.607, 11.716], [3.113, 0.438, 12.134], [1.55, 5.615, 12.339], [-1.345, 4.769, 12.625], [0.676, 0.278, 12.834], [5.011, 2.046, 12.86], [2.361, 2.457, 14.028], [-0.512, 2.992, 14.315], [4.336, 4.622, 14.31], [-0.411, 6.285, 14.497], [6.26, 0.213, 14.992], [4.454, 2.411, 15.858], [1.347, 0.618, 15.889], [1.34, 4.256, 15.891], [-1.478, 4.62, 16.556], [-0.522, 1.947, 17.211], [4.25, 0.128, 17.203], [3.396, 5.168, 17.226], [2.373, 2.422, 17.944], [0.52, 4.676, 18.733], [-2.494, 6.346, 18.704], [5.248, 2.937, 18.712], [6.226, 0.214, 19.381], [3.345, 4.153, 20.097], [0.386, 2.383, 20.078], [3.388, 0.722, 20.097], [-1.475, 4.651, 20.853], [0.496, 0.276, 21.585], [5.172, 1.897, 21.563], [1.397, 5.18, 21.553], [2.344, 2.45, 22.261]]}}, {"contact_face": "(111)", "contact_strains_percent": [4.6, 4.6], "area_angstrom2": 51.3, "formula": "Sb9Si58Ti34", "electron_barrier_eV": 0.22, "hole_barrier_eV": 0.9, "interface_energy_J_per_m2": -0.08, "rough_electron_barriers_at_the_semiconductors_upper_and_lower_faces_from_the_field_in_its_middle_eV": [0.15, 0.3], "depth_of_the_deepest_atom_whose_bonding_differs_from_the_bulks_angstrom": 4.0, "k_mesh": [4, 4, 1], "largest_force_eV_per_angstrom": 0.055, "relaxation_settled": true, "thickest_mixed_layer_angstrom": 2.6, "contact_atoms": 43, "contact_atoms_over_3.6_angstrom_from_the_semiconductors": 21, "structure_from_the_learned_potential": {"lattice_angstrom": [[7.693, 0.0, 0.0], [-3.846, 6.662, 0.0], [2.09, -0.482, 37.012]], "species": ["Ti", "Ti", "Ti", "Sb", "Ti", "Ti", "Ti", "Sb", "Ti", "Ti", "Ti", "Si", "Si", "Si", "Si", "Si", "Si", "Si", "Ti", "Ti", "Si", "Si", "Si", "Si", "Si", "Si", "Si", "Si", "Si", "Si", "Si", "Si", "Si", "Si", "Si", "Si", "Si", "Si", "Si", "Si", "Si", "Si", "Si", "Si", "Si", "Si", "Si", "Si", "Si", "Si", "Si", "Si", "Si", "Si", "Si", "Si", "Si", "Si", "Si", "Si", "Si", "Si", "Si", "Si", "Si", "Si", "Si", "Si", "Ti", "Ti", "Ti", "Si", "Si", "Ti", "Ti", "Si", "Sb", "Ti", "Ti", "Ti", "Sb", "Ti", "Ti", "Ti", "Sb", "Ti", "Ti", "Ti", "Sb", "Ti", "Ti", "Ti", "Sb", "Ti", "Ti", "Ti", "Sb", "Ti", "Ti", "Ti", "Sb"], "cartesian_positions_angstrom": [[5.731, 1.013, -15.743], [1.93, 4.069, -15.717], [-1.21, 5.848, -15.719], [4.732, 3.624, -14.847], [3.745, 6.321, -14.307], [-0.098, 3.074, -14.239], [2.727, 1.499, -14.237], [0.894, 5.884, -13.884], [2.694, 3.765, -12.62], [5.584, 1.755, -12.568], [-1.678, 5.547, -12.548], [0.691, 1.249, -12.508], [-0.225, 3.492, -11.708], [3.048, 1.409, -11.689], [3.345, 6.037, -11.643], [5.228, 3.765, -10.77], [0.563, 6.452, -10.722], [1.546, 2.702, -10.372], [6.73, 1.419, -10.152], [-2.26, 6.638, -10.097], [5.7, 3.446, -8.395], [-0.0, 6.657, -8.361], [1.882, 3.354, -8.174], [7.644, 0.058, -8.132], [5.683, 1.206, -7.495], [-0.048, 4.472, -7.475], [3.796, 4.479, -7.45], [1.927, 1.14, -7.429], [1.923, 1.11, -5.104], [0.0, 4.442, -5.104], [5.77, 1.11, -5.104], [3.846, 4.442, -5.104], [3.846, 2.221, -4.318], [1.923, 5.552, -4.318], [0.0, 2.221, -4.318], [-1.923, 5.552, -4.318], [3.846, 2.221, -1.963], [1.923, 5.552, -1.963], [0.0, 2.221, -1.963], [-1.923, 5.552, -1.963], [-1.923, 3.331, -1.178], [-3.846, 6.662, -1.178], [1.923, 3.331, -1.178], [0.0, 6.662, -1.178], [-1.923, 3.331, 1.178], [-3.846, 6.662, 1.178], [1.923, 3.331, 1.178], [0.0, 6.662, 1.178], [0.0, 4.442, 1.963], [1.923, 1.11, 1.963], [3.846, 4.442, 1.963], [5.77, 1.11, 1.963], [0.0, 4.442, 4.318], [1.923, 1.11, 4.318], [3.846, 4.442, 4.318], [5.77, 1.11, 4.318], [1.923, 5.552, 5.104], [3.846, 2.221, 5.104], [-1.923, 5.552, 5.104], [0.0, 2.221, 5.104], [3.861, 2.269, 7.44], [-1.802, 5.717, 7.412], [1.889, 5.543, 7.488], [-0.088, 2.177, 7.457], [1.829, 3.241, 8.189], [5.799, 3.492, 8.267], [0.017, -0.077, 8.259], [3.986, 0.132, 8.558], [0.895, 4.623, 10.107], [-1.892, 5.727, 9.991], [3.705, 2.857, 9.897], [3.312, 5.553, 10.514], [6.23, 3.226, 10.64], [0.501, 1.569, 10.233], [5.348, 0.686, 11.126], [1.931, 5.158, 12.521], [2.754, 1.138, 12.017], [-0.555, 5.034, 12.437], [4.268, 3.794, 12.464], [4.054, 6.752, 12.652], [6.687, 2.497, 13.406], [1.808, 2.841, 13.97], [0.962, 7.221, 14.056], [-1.979, 6.006, 14.466], [3.052, 5.328, 15.058], [4.856, 3.109, 15.504], [0.123, 1.375, 15.64], [0.021, 4.68, 15.34], [2.979, 1.081, 16.3], [1.901, 7.092, 17.028], [4.985, 5.341, 17.096], [1.883, 3.664, 17.009], [-0.914, 3.119, 17.706], [0.975, 0.984, 18.428], [0.077, 5.846, 18.408], [3.971, 2.669, 18.432], [2.937, 5.373, 19.182], [-1.821, 4.861, 19.899], [1.068, 3.127, 19.902], [5.786, 1.458, 19.915], [2.952, 0.936, 20.581]]}, "structure_relaxed_in_r2scan": {"lattice_angstrom": [[7.693, 0.0, 0.0], [-3.846, 6.662, 0.0], [2.143, -0.492, 37.042]], "species": ["Ti", "Ti", "Ti", "Sb", "Ti", "Ti", "Ti", "Sb", "Ti", "Ti", "Ti", "Si", "Si", "Si", "Si", "Si", "Si", "Si", "Ti", "Ti", "Si", "Si", "Si", "Si", "Si", "Si", "Si", "Si", "Si", "Si", "Si", "Si", "Si", "Si", "Si", "Si", "Si", "Si", "Si", "Si", "Si", "Si", "Si", "Si", "Si", "Si", "Si", "Si", "Si", "Si", "Si", "Si", "Si", "Si", "Si", "Si", "Si", "Si", "Si", "Si", "Si", "Si", "Si", "Si", "Si", "Si", "Si", "Si", "Ti", "Ti", "Ti", "Si", "Si", "Ti", "Ti", "Si", "Sb", "Ti", "Ti", "Ti", "Sb", "Ti", "Ti", "Ti", "Sb", "Ti", "Ti", "Ti", "Sb", "Ti", "Ti", "Ti", "Sb", "Ti", "Ti", "Ti", "Sb", "Ti", "Ti", "Ti", "Sb"], "cartesian_positions_angstrom": [[5.734, 1.011, -15.799], [1.898, 4.052, -15.809], [-1.235, 5.854, -15.771], [4.716, 3.619, -14.872], [3.771, 6.344, -14.324], [-0.088, 3.064, -14.26], [2.71, 1.512, -14.271], [0.878, 5.895, -13.966], [2.632, 3.819, -12.736], [5.589, 1.657, -12.585], [-1.599, 5.575, -12.513], [0.692, 1.241, -12.518], [-0.229, 3.494, -11.745], [3.059, 1.543, -11.688], [3.435, 5.981, -11.672], [5.268, 3.729, -10.826], [0.435, 6.476, -10.739], [1.529, 2.775, -10.383], [6.768, 1.371, -10.209], [-2.266, 6.791, -10.122], [5.705, 3.442, -8.423], [0.018, 6.675, -8.368], [1.885, 3.352, -8.173], [7.647, 0.019, -8.142], [5.702, 1.2, -7.489], [-0.058, 4.483, -7.486], [3.807, 4.462, -7.441], [1.901, 1.132, -7.425], [1.923, 1.11, -5.104], [0.0, 4.442, -5.104], [5.77, 1.11, -5.104], [3.846, 4.442, -5.104], [3.846, 2.221, -4.318], [1.923, 5.552, -4.318], [0.0, 2.221, -4.318], [-1.923, 5.552, -4.318], [3.846, 2.221, -1.963], [1.923, 5.552, -1.963], [0.0, 2.221, -1.963], [-1.923, 5.552, -1.963], [-1.923, 3.331, -1.178], [-3.846, 6.662, -1.178], [1.923, 3.331, -1.178], [0.0, 6.662, -1.178], [-1.923, 3.331, 1.178], [-3.846, 6.662, 1.178], [1.923, 3.331, 1.178], [0.0, 6.662, 1.178], [0.0, 4.442, 1.963], [1.923, 1.11, 1.963], [3.846, 4.442, 1.963], [5.77, 1.11, 1.963], [0.0, 4.442, 4.318], [1.923, 1.11, 4.318], [3.846, 4.442, 4.318], [5.77, 1.11, 4.318], [1.923, 5.552, 5.104], [3.846, 2.221, 5.104], [-1.923, 5.552, 5.104], [0.0, 2.221, 5.104], [3.905, 2.276, 7.435], [-1.754, 5.733, 7.422], [1.875, 5.549, 7.489], [-0.052, 2.166, 7.444], [1.86, 3.246, 8.197], [5.864, 3.502, 8.323], [0.031, -0.105, 8.24], [3.988, 0.161, 8.615], [0.826, 4.581, 10.13], [-1.926, 5.682, 10.012], [3.776, 2.832, 9.885], [3.271, 5.482, 10.509], [6.228, 3.2, 10.733], [0.45, 1.548, 10.171], [5.296, 0.633, 11.124], [1.896, 5.115, 12.523], [2.692, 1.149, 12.009], [-0.571, 5.049, 12.477], [4.238, 3.8, 12.491], [3.966, 6.775, 12.624], [6.61, 2.535, 13.484], [1.774, 2.842, 14.002], [0.924, 7.202, 14.042], [-2.026, 6.046, 14.424], [3.034, 5.34, 15.042], [4.784, 3.101, 15.567], [0.088, 1.355, 15.653], [-0.036, 4.677, 15.318], [2.934, 1.082, 16.284], [1.866, 7.095, 17.039], [4.984, 5.37, 17.064], [1.869, 3.696, 17.0], [-0.935, 3.128, 17.717], [0.991, 1.023, 18.428], [0.052, 5.878, 18.383], [3.94, 2.652, 18.402], [2.961, 5.382, 19.174], [-1.775, 4.897, 19.918], [1.079, 3.091, 19.93], [5.794, 1.471, 19.922], [2.989, 0.929, 20.576]]}}], "notes_on_the_results": {"notes": ["at electron barriers under 0.11 eV the Fermi level is inside r²SCAN's own conduction band, whose electrons may hold the barrier up", "in all of its cells the two crystals have mixed, so the interface isn't abrupt: the barrier there is that of the mixed layer found, and not of the contact's own crystal and face, and the interface energy includes the heat of that reaction, as far as this thin cell and short search let it go", "the search could add or remove atoms at the chemical potentials given, as if from a reservoir, and the interface energy includes what that gained; had the two crystals been their only source, with pure elements left over, the same cells would give 0.19 J/m², or less if those elements reacted in turn"]}, "run_times": ["structure search with the learned potential PET-MAD, 2 runs (101 to 107 atoms): 594 to 653 s each on 16 vCPUs (AMD EPYC).", "r²SCAN relaxation in our DFT code, 2 runs (101 to 107 atoms): 130 to 193 s each on 16 vCPUs (AMD EPYC, Intel Xeon).", "r²SCAN single point in our DFT code (107 atoms): 407 s on 16 vCPUs (AMD EPYC).", "r²SCAN single point in our DFT code (101 atoms): 102 s on 16 vCPUs (Intel Xeon)."]}